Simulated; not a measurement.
{"formula": "C12H14Br2CdN2", "space_group": "P2_1/c", "property": "relaxed structure and formation energy", "method": {"name": "r²SCAN+rVV10", "program": "dft", "known_error": "On molecular and organic crystals with hydrogen in our tests, none with a Hubbard U, it put 14 formation energies 0.1 eV per atom below their measured enthalpies, and made volumes 5% too small, on average. Its competing phases and elements may have used one too. Put on one zero, their energies agreed within 0.13 meV per atom in nine of ten, but about one magnetic run in fifty ended in another state."}, "notes": ["The hull is built from a list of measured and predicted phases of these elements, in the same method. Most of those were relaxed by a learned potential and then loosely by DFT, which in a few left the potential's cell as it was.", "The formation energy leaves out zero-point energy, which matters with so much hydrogen.", "An organic compound can lie far above the hull and still keep, since its bonds change only over high barriers.", "The groups are judged by their atoms' distances, and leave out bonds to metals.", "A label such as H1 counts that element's sites, in the structure's order.", "The formation energy is relative to N₂ molecules, H₂ molecules, hcp Cd, graphite and solid Br₂.", "Our list of phases has no other structure of this formula, so none was compared.", "The gap in r²SCAN+rVV10 is typically 20 to 30% too narrow, by our tests."], "values": {"formation_energy_eV_per_atom": -0.159, "energy_above_hull_meV_per_atom": 147, "cohesive_energy_eV_per_atom": 4.65, "band_gap_eV": 3.38, "gap_is_direct": false, "least_direct_gap_eV": 3.68, "density_g_per_cm3": 2.29, "volume_Å3_per_atom": 10.72, "magnetic_order": "none", "covalent_groups_of_non_metals_per_formula_unit": {"C6H7N": 2}, "dimensions_of_bonding": 1, "is_polar": false, "nearest_neighbours_Å": {"H–C": 1.08, "N–C": 1.34, "C–C": 1.38, "N–Cd": 2.39, "H–Br": 2.62}, "neighbours": {"N": "2 C at 1.34 Å (118° apart) and 1 Cd at 2.39 Å", "H1, H2, H3, H4, H5, H6 and H7": "1 C at 1.08 to 1.09 Å", "Cd": "2 N at 2.39 Å (180° apart) and 4 Br (2 at 2.78 and 2 at 2.80 Å) [CdN₂Br₄ octahedron]", "C1 and C3": "1 H at 1.08 to 1.09 Å and 2 C at 1.38 to 1.39 Å (C–C–C 119 to 120°)", "C2 and C4": "1 H at 1.08 to 1.09 Å, 1 N at 1.34 Å and 1 C at 1.39 Å (N–C–C 122 to 123°)", "C5": "3 C (2 at 1.39 and 1 at 1.50 Å)", "C6": "3 H at 1.09 Å and 1 C at 1.50 Å", "Br": "1 H at 2.62 Å (bonded to another atom) and 2 Cd at 2.78 and 2.80 Å (Cd–Br–Cd 89°)"}, "shortest_distances_of_other_pairs_Å": {"Cd–Cd": 3.9}, "lowest_mixture_of_other_formulas": [{"formula": "Cd(NH3)2Br2", "space_group": "C2/m", "share_of_atoms": 0.355, "formation_energy_eV_per_atom": -0.63, "structure_is_by_analogy": true}, {"formula": "CH4", "space_group": "I-43m", "share_of_atoms": 0.323, "formation_energy_eV_per_atom": -0.258, "structure_is_from": "the Materials Project"}, {"formula": "C", "share_of_atoms": 0.323}], "energy_above_that_mixture_meV_per_atom": 147}, "structure": {"cell": {"a": 3.902, "b": 14.776, "c": 11.539, "beta": 87.96}, "sites": [["N", "4e", -0.0011, 0.1573, 0.9529], ["H", "4e", -0.0536, 0.0897, 0.3732], ["H", "4e", 0.033, 0.0768, 0.6214], ["H", "4e", 0.2317, 0.6301, 0.7005], ["H", "4e", 0.2754, 0.7065, 0.2576], ["H", "4e", 0.2279, 0.1958, 0.103], ["H", "4e", 0.3668, 0.1513, 0.6551], ["H", "4e", 0.4223, 0.0734, 0.5397], ["Cd", "2a", 0, 0, 0], ["C", "4e", -0.0389, 0.1606, 0.3969], ["C", "4e", 0.1369, 0.6837, 0.6463], ["C", "4e", 0.1609, 0.726, 0.1772], ["C", "4e", 0.1163, 0.2207, 0.0242], ["C", "4e", 0.1038, 0.1869, 0.5007], ["C", "4e", 0.239, 0.1189, 0.5836], ["Br", "4e", 0.5129, 0.5322, 0.3321]], "relaxed_in": "r²SCAN+rVV10", "before_relaxation": {"source": "a measured one from the Crystallography Open Database", "space_group": "P2_1/c", "cell": {"a": 3.98, "b": 14.738, "c": 12.105, "beta": 91.97}, "sites": [["N", "4e", 0.0041, 0.1562, 0.9509], ["H", "4e", 0.0147, 0.1, 0.3652], ["H", "4e", 0.1019, 0.0832, 0.6015], ["H", "4e", 0.2108, 0.6363, 0.6989], ["H", "4e", 0.2158, 0.7115, 0.2547], ["H", "4e", 0.2194, 0.2021, 0.0906], ["H", "4e", 0.4005, 0.1519, 0.6343], ["H", "4e", 0.4435, 0.0811, 0.5355], ["Cd", "2a", 0, 0, 0], ["C", "4e", 0.0109, 0.1638, 0.3882], ["C", "4e", 0.1187, 0.6825, 0.6481], ["C", "4e", 0.1211, 0.7284, 0.1818], ["C", "4e", 0.129, 0.2208, 0.0178], ["C", "4e", 0.14, 0.1887, 0.4922], ["C", "4e", 0.284, 0.1202, 0.5729], ["Br", "4e", 0.4778, 0.5319, 0.3434]]}}, "measured": ["Measured at an unlisted temperature: a = 3.980 Å, b = 14.738 Å, c = 12.105 Å and β = 91.97° (Hu et al., CrystEngComm, 2003; COD 7216326). The relaxed volume is 6.3% smaller. In the measured cell, the relaxed fractional coordinates put every atom but H within 0.24 Å of its measured place, and every H within 0.39 Å. A measured place of H is often rough, above all where it was found with X-rays, which hardly see H and put it too near the atom that it is bonded to."], "notes_on_the_results": {"notes": ["DFT reaches this structure both by itself and after a learned potential has taken the relaxation's first steps. No distortion of lower symmetry was looked for, except any that an order of spins or orbitals brings, so the crystal may be unstable against one.", "Its volume ends 6% smaller than in the measured structure from which it began. The calculation leaves out thermal and zero-point expansion.", "The strongest bonds, judged by their lengths, form chains, and the shortest contact between those is H–H at 2.35 Å. Between atoms other than H it is C–C at 3.53 Å.", "No moments survive from a start with parallel spins.", "The band gap is indirect, from Γ to the zone-boundary point k = (0.5, 0, 0). The least direct gap lies at Γ. Here k is in the reciprocal axes of the conventional cell."]}, "run_times": {"relaxation_and_ground_state": ["The learned potential PET-MAD, first guess at the structure, which DFT may not use (62 atoms): 44 s on 4 vCPUs (AMD EPYC).", "r²SCAN+rVV10 single point, 2 runs (62 atoms, 12 k-points, spin-polarised): 15 to 17 s each on 16 vCPUs (AMD EPYC).", "r²SCAN+rVV10 relaxation, 5 runs (62 atoms): from 13 s (20 k-points, 2 steps) to 33 s (12 k-points, 12 steps) on 16 vCPUs (AMD EPYC), summing to 1.7 min.", "r²SCAN+rVV10 single point with band energies, 3 runs (62 atoms, 20 k-points): from 12 s (bands at 10 k-points) to 22 s (bands at 57 k-points) on 16 vCPUs (AMD EPYC), summing to 48 s.", "Together these used 51 vCPU-minutes."]}}